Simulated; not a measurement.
{"material": "amorphous Zr₁O₁.₇₁N₀.₁₉ on monolayer WSe₂", "family": "amorphous insulators on monolayer channels", "design": {"channel": "WSe2", "host": "Zr", "guest": null, "share": 0.4, "nitrogen": 0.1}, "what": "one periodic stack of amorphous Zr₁O₁.₇₁N₀.₁₉ and monolayer WSe₂, with two interfaces", "formula": "W12Zr41H8N8O74Se24", "method": "A stack is periodic, with one perfect trigonal prismatic sheet of 12 formula units between the two faces of a film of the insulator. The film was melted and quenched alone by the learned potential PET-MAD, with every mass set to 25 u, and four hydrogens on each face, which extra anions balance (two H₂O in an oxide). Restraints kept it within 21 Å, the anions apart, and each hydrogen on an anion near its face. That potential, with D3's dispersion, laid the sheet on the film and set the stack's height. Then r²SCAN+rVV10 relaxed its atoms for up to about eight steps at Γ, and r²SCAN at one other k-point lined up the sheet and the film's middle by the potentials at their atoms. The insulator's edges are medians over 6 cells of the glass alone, which PET-MAD quenched and r²SCAN relaxed. They are from PBE0 with 1/ε∞ of exact exchange, in one snapshot of PET-MAD's zero-point and 300 K vibrations. The sheet is cut from the 2H crystal, as r²SCAN+rVV10 relaxes that. Its edges are the free sheet's in HSE06, each moved as spin–orbit coupling moves r²SCAN's. The code is our DFT code, but for the crystal, the spin–orbit shifts and the glass's ε∞, which are VASP's.", "check_against_measurements": {"summary": "This method failed its check, against 20 barriers for holes by photoemission on MoS₂ and WS₂ of one or more layers. A change of insulator was 1.31 eV off (root mean square), where 0.5 was allowed and predicting no change gives 1.28. The values were 1.0 eV off, and the worst, one each of TiO₂ and ZnO, 2.5 eV. Three changes of channel on silica were 0.95 eV off, against 0.57. Six conduction edges by internal photoemission were from 0.4 eV too low to 1.4 eV too high. These figures are from before hydrogen was tethered to the anions in the melt. The channel's gap, which the barrier for electrons subtracts, is unchecked, as are the density, the permittivity and the bonds.", "properties": {}}, "caveats": ["The barriers rest on the dipoles of the film's faces, which the potential and the assumed amount of hydrogen set, and the standard errors leave that out. The potential feels no long-range field, and nothing keeps a film unpolarised. So a stack's barriers are for the film's middle, between faces whose own can differ by 2 eV. An insulator that is grown on a sheet may meet it quite differently, and its screening of the sheet's gap isn't included.", "A stack has a gap if r²SCAN gives it over 0.3 eV at its one k-point. The others are averaged in, and the mean is unsound if they are the majority.", "By our own rule, a cell is partly crystallised if its cations' strongest Bragg peak is over half a perfect crystal's. Glassy ones have 0.15 to 0.4 of it, and some lie between.", "The hybrid's gaps of these glasses can miss those of real films by about 2 eV either way. Silica's is 9.9 eV against a measured 8.9 (Afanas'ev and Stesmans, 2000).", "The quick quench leaves defects in some films, such as molecules of water, or silicon with under four anions."], "this_stack": {"electron_barrier_ev": 0.716, "hole_barrier_ev": 2.259, "r2scan_gap_at_one_k_point_ev": 2.252}, "mean_of_all_stacks": {"electron_barrier_ev": 0.784, "hole_barrier_ev": 2.19, "percent_with_a_gap": 100.0}, "partly_crystallised": false, "strongest_bragg_peak_of_the_cations": 0.383, "closest_pair_across_without_hydrogen": {"atoms": "Se–O", "angstrom": 3.03}, "hydrogens_on_no_anion": 0, "oxygens_with_two_or_more_hydrogens": 0, "quench_ps": 13.8, "structure_from_learned_potential": {"lattice_angstrom": [[11.424, 0.0, 0.0], [-5.712, 9.894, 0.0], [0.0, 0.0, 24.332]], "sites_fractional": [["W", 0.1353, 0.6778, 0.0544], ["Se", 0.8003, 0.3428, 0.9869], ["Se", 0.8008, 0.343, 0.1231], ["W", 0.3016, 0.0104, 0.0544], ["Se", 0.9676, 0.6774, 0.9867], ["Se", 0.9681, 0.6769, 0.1225], ["W", 0.1339, 0.176, 0.0551], ["Se", 0.8023, 0.8439, 0.9859], ["Se", 0.7996, 0.8432, 0.1214], ["W", 0.3018, 0.5113, 0.0546], ["Se", 0.9686, 0.1774, 0.9864], ["Se", 0.9671, 0.1762, 0.1231], ["W", 0.4683, 0.8441, 0.0538], ["Se", 0.1345, 0.5102, 0.9865], ["Se", 0.1349, 0.5108, 0.1228], ["W", 0.4683, 0.3432, 0.055], ["Se", 0.1348, 0.0105, 0.9862], ["Se", 0.135, 0.01, 0.1231], ["W", 0.6343, 0.6764, 0.0537], ["Se", 0.2998, 0.343, 0.9879], ["Se", 0.3014, 0.3441, 0.123], ["W", 0.8012, 0.0106, 0.0542], ["Se", 0.4681, 0.6767, 0.9854], ["Se", 0.4691, 0.678, 0.1224], ["W", 0.6339, 0.1762, 0.0547], ["Se", 0.3012, 0.844, 0.9857], ["Se", 0.3022, 0.8439, 0.1226], ["W", 0.8006, 0.5097, 0.0547], ["Se", 0.4681, 0.1771, 0.986], ["Se", 0.4676, 0.1763, 0.1232], ["W", 0.9684, 0.8444, 0.0546], ["Se", 0.6344, 0.509, 0.9859], ["Se", 0.6348, 0.5111, 0.1229], ["W", 0.9676, 0.3431, 0.0548], ["Se", 0.6353, 0.0112, 0.9857], ["Se", 0.6344, 0.0094, 0.1225], ["O", 0.3171, 0.582, 0.6226], ["N", 0.2505, 0.0144, 0.3228], ["N", 0.4836, 0.2919, 0.3606], ["Zr", 0.6361, 0.9555, 0.3481], ["O", 0.6241, 0.5608, 0.4452], ["O", 0.1909, 0.7938, 0.4058], ["Zr", 0.3647, 0.9154, 0.6754], ["Zr", 0.0089, 0.6133, 0.3661], ["Zr", 0.5182, 0.5454, 0.6021], ["O", 0.6017, 0.7528, 0.5936], ["O", 0.2534, 0.9413, 0.7377], ["Zr", 0.4829, 0.6981, 0.8411], ["N", 0.2961, 0.0567, 0.4353], ["O", 0.4123, 0.5594, 0.533], ["O", 0.9302, 0.7331, 0.4185], ["Zr", 0.0055, 0.3635, 0.7247], ["O", 0.6759, 0.4528, 0.8189], ["Zr", 0.2576, 0.382, 0.8151], ["Zr", 0.4342, 0.0867, 0.3712], ["Zr", 0.0867, 0.7374, 0.7452], ["O", 0.2384, 0.018, 0.5469], ["O", 0.8345, 0.5204, 0.5029], ["O", 0.7987, 0.4612, 0.3809], ["N", 0.7188, 0.3137, 0.6033], ["Zr", 0.0516, 0.5707, 0.5181], ["O", 0.2115, 0.7546, 0.8208], ["N", 0.4201, 0.3524, 0.8649], ["O", 0.7378, 0.4593, 0.7049], ["O", 0.4467, 0.5308, 0.7835], ["O", 0.7383, 0.9521, 0.7839], ["Zr", 0.3372, 0.202, 0.6691], ["N", 0.2898, 0.54, 0.8636], ["O", 0.3256, 0.5694, 0.421], ["O", 0.9178, 0.0295, 0.8602], ["O", 0.1704, 0.1839, 0.8411], ["O", 0.0363, 0.3444, 0.8197], ["O", 0.6958, 0.6293, 0.3185], ["Zr", 0.8611, 0.7108, 0.494], ["Zr", 0.9764, 0.1095, 0.4166], ["O", 0.26, 0.7023, 0.5132], ["O", 0.798, 0.2771, 0.7571], ["O", 0.7475, 0.0638, 0.5488], ["Zr", 0.6412, 0.486, 0.3732], ["O", 0.7473, 0.802, 0.4942], ["O", 0.8088, 0.9263, 0.6675], ["Zr", 0.7866, 0.9041, 0.5704], ["Zr", 0.0911, 0.8472, 0.5975], ["Zr", 0.6583, 0.3566, 0.5313], ["O", 0.5423, 0.7777, 0.3898], ["O", 0.0767, 0.7847, 0.5082], ["Zr", 0.661, 0.9468, 0.7064], ["O", 0.4667, 0.2975, 0.5188], ["Zr", 0.371, 0.6227, 0.7075], ["O", 0.1931, 0.2875, 0.5127], ["O", 0.0419, 0.5317, 0.4366], ["O", 0.934, 0.4158, 0.6613], ["Zr", 0.816, 0.8317, 0.8113], ["O", 0.2395, 0.7156, 0.7104], ["O", 0.0046, 0.6338, 0.5884], ["O", 0.7501, 0.6985, 0.7548], ["O", 0.3461, 0.3473, 0.6174], ["N", 0.4883, 0.2933, 0.7224], ["O", 0.9617, 0.3903, 0.3456], ["O", 0.1387, 0.2575, 0.3792], ["O", 0.1935, 0.1681, 0.729], ["O", 0.646, 0.1501, 0.3544], ["O", 0.4602, 0.9679, 0.5398], ["Zr", 0.1954, 0.0545, 0.7949], ["O", 0.7594, 0.0468, 0.4168], ["O", 0.9485, 0.1629, 0.7393], ["O", 0.9986, 0.5353, 0.7734], ["N", 0.0267, 0.3969, 0.5532], ["O", 0.2652, 0.8305, 0.6067], ["O", 0.4816, 0.8672, 0.8644], ["O", 0.7418, 0.9158, 0.298], ["O", 0.7318, 0.1212, 0.6659], ["O", 0.5355, 0.8176, 0.5006], ["Zr", 0.8575, 0.1486, 0.8177], ["O", 0.487, 0.8363, 0.6576], ["O", 0.4468, 0.1098, 0.6476], ["Zr", 0.6174, 0.0258, 0.4874], ["Zr", 0.1018, 0.9199, 0.3945], ["Zr", 0.4147, 0.7593, 0.5706], ["O", 0.3499, 0.0574, 0.836], ["Zr", 0.272, 0.1699, 0.4982], ["Zr", 0.8431, 0.525, 0.6354], ["Zr", 0.8072, 0.286, 0.3992], ["O", 0.9917, 0.7297, 0.6769], ["O", 0.9088, 0.8209, 0.5712], ["Zr", 0.5179, 0.6568, 0.4604], ["Zr", 0.0066, 0.087, 0.6706], ["O", 0.5297, 0.0267, 0.7388], ["Zr", 0.8095, 0.3962, 0.8251], ["O", 0.0682, 0.2931, 0.6505], ["O", 0.1838, 0.6064, 0.3411], ["O", 0.9182, 0.8487, 0.228], ["O", 0.022, 0.8713, 0.7964], ["O", 0.7565, 0.2147, 0.8601], ["Zr", 0.8493, 0.8158, 0.3036], ["Zr", 0.1205, 0.5584, 0.8459], ["O", 0.9529, 0.0949, 0.592], ["Zr", 0.2876, 0.9032, 0.492], ["Zr", 0.1961, 0.3913, 0.5776], ["Zr", 0.6006, 0.4968, 0.7502], ["Zr", 0.8753, 0.2459, 0.5997], ["O", 0.665, 0.7267, 0.8619], ["Zr", 0.3415, 0.7502, 0.3827], ["O", 0.4527, 0.9491, 0.4309], ["O", 0.4759, 0.7736, 0.7633], ["Zr", 0.4004, 0.9263, 0.8086], ["O", 0.6824, 0.2323, 0.4726], ["O", 0.2112, 0.4602, 0.7415], ["O", 0.9668, 0.9715, 0.3584], ["O", 0.1329, 0.0171, 0.6452], ["O", 0.9627, 0.2769, 0.4387], ["Zr", 0.6359, 0.2404, 0.6917], ["Zr", 0.1284, 0.4248, 0.3936], ["O", 0.5205, 0.5765, 0.683], ["O", 0.4392, 0.9023, 0.3272], ["O", 0.0568, 0.0241, 0.4604], ["O", 0.9499, 0.5086, 0.8821], ["O", 0.0052, 0.7609, 0.3219], ["O", 0.683, 0.5308, 0.5859], ["H", 0.2271, 0.9433, 0.2933], ["H", 0.9764, 0.815, 0.2166], ["H", 0.2415, 0.091, 0.3057], ["H", 0.3916, 0.2879, 0.3618], ["H", 0.3809, 0.3337, 0.9037], ["H", 0.0176, 0.0849, 0.8648], ["H", 0.4227, 0.2671, 0.8545], ["H", 0.5184, 0.4273, 0.8673]]}, "structure_after_r2scan": {"lattice_angstrom": [[11.424, 0.0, 0.0], [-5.712, 9.894, 0.0], [0.0, 0.0, 24.332]], "sites_fractional": [["W", 0.1238, 0.6976, 0.0501], ["Se", 0.7874, 0.3621, 0.9827], ["Se", 0.7905, 0.3634, 0.1197], ["W", 0.2894, 0.0299, 0.051], ["Se", 0.9555, 0.6974, 0.9821], ["Se", 0.9575, 0.6964, 0.1187], ["W", 0.1221, 0.1959, 0.0512], ["Se", 0.7901, 0.8638, 0.9823], ["Se", 0.7894, 0.8643, 0.1195], ["W", 0.2908, 0.5312, 0.0508], ["Se", 0.9563, 0.197, 0.9819], ["Se", 0.9557, 0.1973, 0.1193], ["W", 0.4573, 0.864, 0.0504], ["Se", 0.1251, 0.5313, 0.982], ["Se", 0.1234, 0.5308, 0.1189], ["W", 0.4568, 0.3633, 0.0515], ["Se", 0.1229, 0.03, 0.9822], ["Se", 0.123, 0.0299, 0.1199], ["W", 0.6241, 0.6971, 0.0509], ["Se", 0.2884, 0.3628, 0.9836], ["Se", 0.2894, 0.3637, 0.1197], ["W", 0.7892, 0.0303, 0.0506], ["Se", 0.4585, 0.6973, 0.9821], ["Se", 0.4573, 0.6975, 0.1194], ["W", 0.6231, 0.1959, 0.0515], ["Se", 0.2907, 0.8646, 0.9816], ["Se", 0.2901, 0.8631, 0.1191], ["W", 0.7895, 0.5295, 0.0509], ["Se", 0.457, 0.1962, 0.9829], ["Se", 0.4559, 0.196, 0.12], ["W", 0.9563, 0.8641, 0.0511], ["Se", 0.6232, 0.5296, 0.9824], ["Se", 0.6237, 0.5305, 0.1199], ["W", 0.9563, 0.364, 0.0503], ["Se", 0.6233, 0.0309, 0.9818], ["Se", 0.623, 0.0291, 0.1198], ["O", 0.321, 0.5756, 0.6236], ["N", 0.2551, 0.0075, 0.3232], ["N", 0.4896, 0.2867, 0.3647], ["Zr", 0.639, 0.9478, 0.3487], ["O", 0.634, 0.5575, 0.449], ["O", 0.1932, 0.7856, 0.4075], ["Zr", 0.368, 0.91, 0.676], ["Zr", 0.0127, 0.6048, 0.3671], ["Zr", 0.5204, 0.5386, 0.6029], ["O", 0.6047, 0.7449, 0.5945], ["O", 0.2579, 0.9378, 0.7385], ["Zr", 0.4862, 0.6953, 0.8422], ["N", 0.2993, 0.0487, 0.4363], ["O", 0.4148, 0.5527, 0.5339], ["O", 0.933, 0.7263, 0.4197], ["Zr", 0.0075, 0.3586, 0.7254], ["O", 0.6755, 0.4493, 0.8195], ["Zr", 0.2594, 0.3798, 0.816], ["Zr", 0.4378, 0.0807, 0.3726], ["Zr", 0.0902, 0.7342, 0.7465], ["O", 0.241, 0.0126, 0.5477], ["O", 0.8394, 0.5149, 0.504], ["O", 0.8027, 0.453, 0.3828], ["N", 0.7207, 0.3075, 0.6042], ["Zr", 0.0526, 0.5642, 0.5192], ["O", 0.2134, 0.7522, 0.8221], ["N", 0.4243, 0.35, 0.865], ["O", 0.7421, 0.4558, 0.7064], ["O", 0.4476, 0.5264, 0.7833], ["O", 0.7434, 0.9496, 0.7849], ["Zr", 0.34, 0.1951, 0.6693], ["N", 0.2919, 0.5378, 0.8639], ["O", 0.3304, 0.5642, 0.4228], ["O", 0.9186, 0.0227, 0.8619], ["O", 0.1729, 0.1811, 0.8414], ["O", 0.0395, 0.3428, 0.8211], ["O", 0.7, 0.6248, 0.322], ["Zr", 0.8619, 0.7047, 0.4945], ["Zr", 0.9802, 0.1017, 0.4175], ["O", 0.2624, 0.6958, 0.5146], ["O", 0.8014, 0.2713, 0.7582], ["O", 0.7499, 0.0567, 0.5498], ["Zr", 0.6485, 0.4817, 0.3762], ["O", 0.7508, 0.7995, 0.4948], ["O", 0.8119, 0.9222, 0.6681], ["Zr", 0.7905, 0.8989, 0.5728], ["Zr", 0.0927, 0.8412, 0.5988], ["Zr", 0.6614, 0.3515, 0.5318], ["O", 0.5483, 0.7724, 0.392], ["O", 0.0792, 0.7785, 0.5097], ["Zr", 0.6637, 0.941, 0.7079], ["O", 0.4693, 0.291, 0.5192], ["Zr", 0.3742, 0.6172, 0.7089], ["O", 0.1957, 0.2815, 0.5131], ["O", 0.046, 0.5247, 0.4381], ["O", 0.9334, 0.4087, 0.662], ["Zr", 0.8188, 0.8273, 0.8126], ["O", 0.2449, 0.7124, 0.712], ["O", 0.0076, 0.6277, 0.5902], ["O", 0.7515, 0.6965, 0.7548], ["O", 0.347, 0.3395, 0.6178], ["N", 0.4923, 0.2884, 0.7223], ["O", 0.9658, 0.3836, 0.3474], ["O", 0.1439, 0.2508, 0.3814], ["O", 0.197, 0.1621, 0.7296], ["O", 0.6479, 0.1425, 0.3554], ["O", 0.4632, 0.9629, 0.541], ["Zr", 0.1975, 0.0507, 0.7962], ["O", 0.7636, 0.0445, 0.4171], ["O", 0.9551, 0.1596, 0.7411], ["O", 0.0032, 0.5321, 0.7741], ["N", 0.0298, 0.3911, 0.5543], ["O", 0.2676, 0.8253, 0.6072], ["O", 0.4867, 0.8654, 0.8638], ["O", 0.7452, 0.9078, 0.2993], ["O", 0.7365, 0.1162, 0.6669], ["O", 0.5376, 0.8117, 0.5025], ["Zr", 0.8628, 0.1468, 0.8196], ["O", 0.4904, 0.8315, 0.6578], ["O", 0.4509, 0.1043, 0.6482], ["Zr", 0.6196, 0.0193, 0.4887], ["Zr", 0.1047, 0.9112, 0.3952], ["Zr", 0.4166, 0.7522, 0.5722], ["O", 0.3537, 0.055, 0.8362], ["Zr", 0.2748, 0.1635, 0.4987], ["Zr", 0.8451, 0.52, 0.6365], ["Zr", 0.8112, 0.2765, 0.4006], ["O", 0.9963, 0.726, 0.6779], ["O", 0.9095, 0.8126, 0.5723], ["Zr", 0.5252, 0.6537, 0.4625], ["Zr", 0.0104, 0.0837, 0.6723], ["O", 0.5331, 0.0219, 0.7389], ["Zr", 0.8103, 0.3938, 0.825], ["O", 0.0692, 0.2881, 0.6514], ["O", 0.1883, 0.599, 0.343], ["O", 0.916, 0.8354, 0.2277], ["O", 0.0247, 0.8665, 0.7963], ["O", 0.7622, 0.2144, 0.861], ["Zr", 0.8535, 0.8088, 0.3037], ["Zr", 0.1221, 0.5575, 0.8484], ["O", 0.9569, 0.0902, 0.5931], ["Zr", 0.2896, 0.8959, 0.4941], ["Zr", 0.1994, 0.3853, 0.5782], ["Zr", 0.6039, 0.4938, 0.7508], ["Zr", 0.8767, 0.239, 0.6006], ["O", 0.6666, 0.7211, 0.8627], ["Zr", 0.3455, 0.7433, 0.3849], ["O", 0.4554, 0.9419, 0.4322], ["O", 0.4836, 0.7703, 0.7634], ["Zr", 0.4033, 0.9241, 0.809], ["O", 0.6849, 0.2258, 0.4735], ["O", 0.213, 0.4537, 0.7412], ["O", 0.9716, 0.9652, 0.359], ["O", 0.1347, 0.0109, 0.6461], ["O", 0.9681, 0.2704, 0.44], ["Zr", 0.6392, 0.2349, 0.6924], ["Zr", 0.1337, 0.4185, 0.3951], ["O", 0.522, 0.5698, 0.6835], ["O", 0.4417, 0.8926, 0.3287], ["O", 0.061, 0.017, 0.4614], ["O", 0.9476, 0.5089, 0.8813], ["O", 0.009, 0.7542, 0.3237], ["O", 0.6848, 0.5236, 0.5863], ["H", 0.2326, 0.9354, 0.2942], ["H", 0.9688, 0.7994, 0.2121], ["H", 0.2436, 0.0817, 0.3053], ["H", 0.3975, 0.2826, 0.3638], ["H", 0.3764, 0.3157, 0.9016], ["H", 0.0178, 0.0778, 0.8673], ["H", 0.4382, 0.2733, 0.8512], ["H", 0.5191, 0.4283, 0.8724]]}, "definitions": "The barrier for holes is the channel's valence edge less the insulator's, and that for electrons is the insulator's conduction edge less the channel's. By our own rule, the glass's valence edge passes over one filled level for every 20 anions, which in oxides usually puts it 0.2 to 0.7 eV under the highest, and with nitrogen can put it further. Its conduction edge passes over up to as many empty levels that are spread over fewer than ten atoms.", "run_times": ["r²SCAN and HSE06 on the channel in our DFT code, 2 runs (3 to 12 atoms): 24 to 45 s each on 16 vCPUs (AMD EPYC, Intel Xeon).", "melt, quench and vibrations of the glass with PET-MAD, 6 runs (99 atoms): 1,173 to 2,043 s each on 4 vCPUs (AMD EPYC, Intel Xeon).", "r²SCAN relaxation of the glass in our DFT code, 6 runs (99 atoms): 108 to 392 s each on 16 vCPUs (AMD EPYC).", "levels of the glass in our DFT code, once with HSE06 and twice with dielectric-dependent PBE0, 6 runs (99 atoms): 217 to 528 s each on 16 vCPUs (AMD EPYC, Intel Xeon).", "melt and quench of the film with PET-MAD, 16 runs (131 atoms): 1,052 to 2,752 s each on 4 vCPUs (AMD EPYC, Intel Xeon).", "relaxation of the sheet on the film with PET-MAD and D3, 16 runs (167 atoms): 321 to 885 s each on 4 vCPUs (AMD EPYC, Intel Xeon).", "r²SCAN+rVV10 relaxation of the stack in our DFT code, 16 runs (167 atoms): 103 to 234 s each on 16 vCPUs (AMD EPYC, Intel Xeon)."]}